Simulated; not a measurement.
{"material": "amorphous SiO₂/largely crystalline HfO₂ with an oxide layer of 75% Sr and 25% Ho", "family": "dipole layers between amorphous silica and largely crystalline hafnia", "design": {"dopant": "Sr", "codopant": "Ho", "share": 25}, "added_cations_1e14_per_cm2": {"Ho": 1.81, "Sr": 5.44}, "method": "Learned potentials made this structure. NEP89 quenched the two films, and PET-MAD relaxed them, and then, with every mass set to 25 u, melted the middle of the stack at 5000 K, held it at 3200 K for 4.5 ps, cooled it to 1400 K in 9 ps and then to 100 K, and relaxed it. r²SCAN in our DFT code at 500 eV (PAW, Γ point, dipole correction) then relaxed it for up to 12 steps, towards 0.12 eV/Å. Atoms tagged 0 stayed where the potentials put them, and those tagged 2 moved as one body. The undoped stacks' and crystalline oxides' values were calculated beforehand in our DFT code, with the same PAW files. A threshold shift is the vacuum step of a blank, which is the same stack with a layer of HfO₂, less this stack's. The learned potential is poor for open 4f shells, so it melted Y in place of Ho, and only the DFT relaxation tells the two apart. There Ho is trivalent, with its 4f electrons held in the core, so their levels are left out of the gap.", "check_against_measurements": "This method missed its check: for six elements, differences between mean shifts were 0.32 V off, where 0.25 was allowed and predicting no change gives 0.44. That supports a large change's direction, and not its size. The other quantities are unchecked. No measured shift was compared for Ho. Measured with Sr alone, in other stacks: the most negative of five caps of unknown dose (Kirsch et al., Applied Physics Letters, 2008), whose shifts were 0.25 to 0.6 V in size (Sivasubramani et al., VLSI Symposium 2007).", "limits": "There is no silicon channel, gate metal or fixed charge, and the layer was put at the interface by hand. The potentials have no explicit long-range electrostatics. PET-MAD's energies favour large dipoles more than r²SCAN's do, so it probably exaggerates differences between layers. The slab's free faces can set its gap. The melt's height is fixed by an assumed volume for each oxide, which the added thickness mostly repeats.", "note": "This is one small glass. Its step scatters from glass to glass by 0.6 to 1.2 V, depending on the layer, so only the mean of many is a prediction. A state's shares are as our DFT code divides it among the atoms, and another division would give other shares.", "caution": "Some of these results are doubtful; see the notes after them.", "zero_of_the_shifts": "The blank only adds HfO₂ to HfO₂, which should shift nothing, yet its vacuum step lies 0.26 ± 0.05 V from that of the stack with no layer, for an unknown cause. So the zero of these shifts is unsure by about that much, and those from the blank were mostly more negative than the measured ones.", "threshold_shift_of_all_cells_V": {"mean": -0.954, "standard_error": 0.081, "cells": 128, "mean_from_the_stack_with_no_layer": -0.689}, "r2SCAN": {"vacuum_step_hafnia_less_silica_eV": -1.853, "slab_gap_eV": 3.288, "highest_filled_state_shares": {"O": 0.95, "Si": 0.03, "Hf": 0.0, "Sr": 0.02, "Ho": 0.0}, "lowest_empty_state_shares": {"O": 0.39, "Si": 0.0, "Hf": 0.61, "Sr": 0.0, "Ho": 0.0}, "threshold_shift_V": 0.163, "largest_force_left_eV_per_angstrom": 0.149, "dopants": {"Ho": {"effective_coordination_number": 5.26, "oxygen_bond_angstrom": 2.275, "share_of_its_oxygens_on_Si": 0.45, "share_of_its_oxygens_on_Hf": 0.64}, "Sr": {"effective_coordination_number": 5.41, "oxygen_bond_angstrom": 2.504, "share_of_its_oxygens_on_Si": 0.44, "share_of_its_oxygens_on_Hf": 0.59}}, "Si_O_Si_bridges": 43, "oxygens_on_one_Si": 11, "O_O_bonds": 0}, "structure_from_the_learned_potentials": {"cell_angstrom": [10.5, 10.5, 29.0], "elements": "O O O O O O O O O Si O O Si Si O Si Si Si O O O O O O O Si O O O O O Si O O O O O O O O O O Si Si Si O Si O O O Si O O O Si Si O O Si Si Si O Si O Si Si O O Si O Si Si O Hf O O O O O O O Hf Hf O O O Hf Hf O Hf O O O Hf Hf O Hf O O O Hf O O O O O O Hf O O O O Hf O O Hf O Hf Hf O O O O Hf O Hf O O O O O Hf O Hf Hf O Hf Hf O Hf O Hf O O O Sr O O Sr O O O Sr O O Ho Sr Sr O Ho Sr", "tags": "10010001001010111010110111011000110111100011001000000010111011111011000022212112122111212112221111111212121121222111112212211211122222122122212211111111111111111", "positions_angstrom": [[4.273, 0.89, 9.647], [7.977, 2.748, 6.806], [0.426, 9.484, 7.389], [1.35, 8.702, 11.255], [2.584, 2.646, 5.679], [4.185, 0.449, 6.14], [9.515, 9.741, 5.202], [1.572, 5.774, 9.771], [2.039, 4.202, 7.705], [7.746, 1.691, 8.002], [10.264, 0.082, 12.108], [6.371, 1.012, 7.545], [2.74, 1.332, 9.392], [0.568, 9.525, 5.762], [6.287, 3.818, 12.952], [5.464, 5.663, 9.475], [1.462, 5.836, 11.369], [9.56, 9.828, 8.177], [5.966, 1.056, 11.951], [1.297, 8.131, 5.265], [8.53, 6.046, 10.126], [6.257, 9.897, 10.182], [8.597, 4.931, 5.565], [8.425, 7.735, 12.287], [7.353, 1.707, 9.602], [2.354, 3.053, 11.812], [0.085, 3.268, 6.177], [8.55, 5.107, 12.637], [5.924, 7.237, 9.465], [8.351, 9.051, 7.421], [9.152, 0.88, 8.007], [5.559, 10.349, 6.798], [3.843, 3.404, 12.414], [0.042, 6.453, 11.817], [2.138, 6.81, 7.441], [1.618, 0.405, 10.094], [9.808, 9.541, 9.76], [5.421, 2.91, 10.41], [1.432, 4.358, 11.993], [9.245, 4.48, 8.149], [2.243, 1.184, 7.831], [7.773, 6.522, 7.516], [8.907, 6.372, 11.664], [2.924, 8.335, 11.678], [9.147, 3.828, 6.641], [1.614, 5.299, 5.382], [5.255, 3.82, 11.689], [8.038, 7.598, 5.179], [1.598, 0.23, 5.429], [6.657, 4.666, 8.776], [1.607, 3.85, 6.187], [4.051, 5.562, 8.699], [10.165, 6.702, 6.545], [6.602, 9.758, 5.658], [5.836, 1.26, 10.331], [1.216, 6.734, 6.106], [1.8, 1.899, 12.774], [3.244, 9.107, 13.025], [5.31, 8.766, 9.536], [2.69, 1.112, 6.262], [7.699, 4.181, 13.624], [2.67, 6.726, 11.973], [1.883, 3.974, 16.343], [3.911, 8.567, 10.402], [0.513, 10.014, 10.791], [8.066, 5.465, 8.696], [5.273, 5.323, 11.059], [2.48, 2.737, 10.211], [8.619, 6.443, 6.143], [5.19, 9.317, 8.03], [2.451, 5.576, 8.453], [8.099, 9.102, 5.809], [5.556, 3.935, 22.003], [4.086, 7.436, 23.391], [2.79, 2.189, 23.766], [4.42, 8.505, 16.76], [5.232, 9.185, 23.816], [6.951, 5.608, 20.198], [1.854, 2.149, 20.212], [8.085, 3.937, 21.813], [6.555, 4.115, 17.695], [6.672, 5.685, 22.294], [1.421, 2.188, 22.291], [1.434, 3.727, 18.014], [9.48, 6.673, 18.913], [1.921, 7.753, 17.979], [1.423, 9.187, 22.288], [0.092, 8.438, 18.555], [10.484, 2.185, 23.817], [2.95, 0.313, 19.659], [6.707, 9.251, 20.151], [2.791, 9.19, 23.763], [2.789, 5.691, 23.764], [4.086, 0.435, 23.393], [5.948, 3.926, 19.486], [7.473, 10.226, 17.755], [2.616, 3.985, 19.639], [1.089, 2.65, 15.78], [4.086, 8.925, 19.603], [6.613, 7.437, 18.09], [4.384, 1.959, 16.972], [2.836, 7.437, 21.806], [1.576, 9.233, 20.095], [5.23, 5.685, 23.816], [3.514, 3.774, 16.395], [8.04, 5.688, 23.77], [6.852, 2.225, 20.112], [8.139, 0.406, 19.647], [0.306, 3.938, 22.004], [4.674, 0.555, 18.471], [0.307, 7.438, 22.003], [10.484, 9.187, 23.816], [9.336, 7.437, 23.396], [7.451, 4.83, 15.139], [9.552, 1.748, 19.302], [5.586, 9.222, 18.17], [9.3, 3.649, 17.42], [8.957, 9.932, 16.24], [4.085, 3.934, 23.394], [8.086, 0.437, 21.812], [9.732, 8.129, 16.658], [8.042, 2.189, 23.771], [8.087, 7.436, 21.812], [7.81, 3.025, 16.208], [1.554, 5.689, 20.188], [6.673, 2.187, 22.296], [8.598, 9.896, 14.367], [2.184, 0.886, 17.895], [3.681, 0.747, 15.647], [2.835, 0.437, 21.807], [5.558, 0.437, 22.004], [9.338, 0.436, 23.395], [0.307, 0.437, 22.0], [1.421, 5.688, 22.29], [2.937, 7.295, 19.641], [5.232, 2.186, 23.821], [6.674, 9.186, 22.293], [0.212, 1.867, 17.616], [5.56, 7.436, 22.003], [9.336, 3.936, 23.398], [8.041, 9.189, 23.769], [7.801, 7.464, 19.676], [2.833, 3.937, 21.809], [10.483, 5.687, 23.818], [9.239, 1.456, 16.214], [9.465, 4.26, 19.762], [0.739, 10.157, 15.083], [9.173, 9.144, 19.818], [0.048, 8.43, 13.49], [8.545, 2.874, 14.142], [6.163, 1.937, 16.187], [4.056, 5.613, 19.222], [4.067, 0.826, 13.292], [10.483, 10.277, 17.722], [4.234, 2.984, 19.036], [2.447, 9.667, 16.339], [9.616, 5.814, 16.384], [7.813, 10.024, 11.999], [1.372, 5.374, 15.833], [0.032, 1.426, 14.029], [5.061, 5.996, 16.72]]}, "structure_after_r2SCAN": {"cell_angstrom": [10.5, 10.5, 29.0], "elements": "O O O O O O O O O Si O O Si Si O Si Si Si O O O O O O O Si O O O O O Si O O O O O O O O O O Si Si Si O Si O O O Si O O O Si Si O O Si Si Si O Si O Si Si O O Si O Si Si O Hf O O O O O O O Hf Hf O O O Hf Hf O Hf O O O Hf Hf O Hf O O O Hf O O O O O O Hf O O O O Hf O O Hf O Hf Hf O O O O Hf O Hf O O O O O Hf O Hf Hf O Hf Hf O Hf O Hf O O O Sr O O Sr O O O Sr O O Ho Sr Sr O Ho Sr", "tags": "10010001001010111010110111011000110111100011001000000010111011111011000022212112122111212112221111111212121121222111112212211211122222122122212211111111111111111", "positions_angstrom": [[4.297, 0.84, 9.68], [7.977, 2.748, 6.806], [0.426, 9.484, 7.389], [1.459, 8.62, 11.241], [2.584, 2.646, 5.679], [4.185, 0.449, 6.14], [9.515, 9.741, 5.202], [1.573, 5.76, 9.77], [2.039, 4.202, 7.705], [7.746, 1.691, 8.002], [10.351, -0.057, 12.071], [6.371, 1.012, 7.545], [2.772, 1.302, 9.374], [0.568, 9.525, 5.762], [6.332, 3.728, 12.897], [5.465, 5.657, 9.469], [1.472, 5.768, 11.363], [9.56, 9.828, 8.177], [6.06, 1.011, 11.916], [1.297, 8.131, 5.265], [8.556, 6.119, 10.075], [6.343, 9.905, 10.108], [8.597, 4.931, 5.565], [8.405, 7.579, 12.364], [7.388, 1.729, 9.596], [2.372, 3.008, 11.76], [0.085, 3.268, 6.177], [8.616, 4.886, 12.393], [5.899, 7.237, 9.468], [8.351, 9.051, 7.421], [9.152, 0.88, 8.007], [5.559, 10.349, 6.798], [3.856, 3.374, 12.373], [0.066, 6.411, 11.813], [2.138, 6.81, 7.441], [1.694, 0.329, 10.08], [9.862, 9.479, 9.742], [5.428, 2.871, 10.38], [1.426, 4.289, 11.968], [9.245, 4.48, 8.149], [2.243, 1.184, 7.831], [7.773, 6.522, 7.516], [8.928, 6.286, 11.632], [2.971, 8.214, 11.771], [9.147, 3.828, 6.641], [1.614, 5.299, 5.382], [5.277, 3.782, 11.659], [8.038, 7.598, 5.179], [1.598, 0.23, 5.429], [6.657, 4.666, 8.776], [1.607, 3.85, 6.187], [4.051, 5.562, 8.699], [10.165, 6.702, 6.545], [6.602, 9.758, 5.658], [5.897, 1.239, 10.306], [1.216, 6.734, 6.106], [1.841, 1.793, 12.64], [3.166, 8.863, 13.245], [5.346, 8.778, 9.547], [2.69, 1.112, 6.262], [7.82, 3.997, 13.451], [2.723, 6.603, 11.974], [2.183, 3.672, 16.038], [4.052, 8.62, 10.62], [0.597, 9.914, 10.751], [8.066, 5.465, 8.696], [5.291, 5.293, 11.05], [2.502, 2.717, 10.157], [8.619, 6.443, 6.143], [5.19, 9.317, 8.03], [2.451, 5.576, 8.453], [8.099, 9.102, 5.809], [5.896, 3.579, 21.667], [4.426, 7.079, 23.054], [3.131, 1.832, 23.429], [4.74, 8.191, 16.451], [5.573, 8.829, 23.48], [7.282, 5.285, 19.873], [2.226, 1.794, 19.86], [8.426, 3.58, 21.477], [6.93, 3.881, 17.451], [7.013, 5.329, 21.957], [1.762, 1.832, 21.954], [1.792, 3.393, 17.705], [9.805, 6.415, 18.514], [2.179, 7.457, 17.625], [1.763, 8.831, 21.952], [0.373, 8.178, 18.223], [10.824, 1.829, 23.481], [3.174, -0.061, 19.28], [7.033, 8.896, 19.821], [3.132, 8.834, 23.426], [3.13, 5.335, 23.428], [4.426, 0.079, 23.057], [6.283, 3.576, 19.21], [7.669, 9.998, 17.518], [2.969, 3.658, 19.314], [1.328, 2.381, 15.504], [4.378, 8.557, 19.307], [6.957, 7.164, 17.73], [4.686, 1.652, 16.656], [3.176, 7.081, 21.469], [1.849, 8.846, 19.772], [5.571, 5.328, 23.479], [3.805, 3.425, 16.021], [8.381, 5.332, 23.433], [7.162, 1.88, 19.78], [8.663, 0.062, 19.292], [0.646, 3.582, 21.667], [4.869, 0.222, 18.133], [0.647, 7.081, 21.666], [10.825, 8.831, 23.48], [9.677, 7.08, 23.059], [7.68, 4.671, 14.957], [9.882, 1.656, 19.104], [5.865, 8.913, 17.922], [9.651, 3.462, 17.112], [9.12, 9.742, 16.039], [4.425, 3.578, 23.057], [8.426, 0.081, 21.475], [10.031, 7.958, 16.304], [8.382, 1.833, 23.434], [8.428, 7.08, 21.475], [8.082, 2.84, 16.009], [1.857, 5.342, 19.852], [7.014, 1.831, 21.959], [8.716, 9.828, 14.187], [2.297, 0.378, 17.55], [3.993, 0.436, 15.314], [3.176, 0.081, 21.471], [5.898, 0.081, 21.667], [9.679, 0.079, 23.058], [0.648, 0.081, 21.663], [1.761, 5.332, 21.953], [3.201, 6.954, 19.275], [5.573, 1.83, 23.484], [7.014, 8.83, 21.957], [0.497, 1.585, 17.362], [5.9, 7.08, 21.666], [9.676, 3.58, 23.061], [8.382, 8.833, 23.432], [8.105, 7.137, 19.348], [3.174, 3.581, 21.473], [10.823, 5.331, 23.482], [9.46, 1.255, 16.005], [9.823, 4.06, 19.448], [0.849, 10.012, 15.052], [9.499, 8.721, 19.636], [0.06, 8.317, 13.463], [8.682, 2.68, 13.905], [6.47, 1.687, 15.975], [4.35, 5.3, 18.906], [4.052, 0.705, 12.991], [10.321, 10.118, 17.781], [4.575, 2.698, 18.632], [2.87, 9.238, 15.701], [9.961, 5.601, 16.072], [7.893, 9.934, 11.929], [1.696, 5.088, 15.555], [0.12, 1.247, 13.92], [5.501, 5.713, 16.332]]}, "notes_on_the_results": {"known_limit": "Where our DFT code holds a lanthanide's 4f shell in the core, it uses pslibrary's PAW files with an added f projector. That projector was set by agreement with VASP, so a repeat in VASP isn't wholly independent. "}, "run_times": ["melt and quench of 2 cells with the learned potential PET-MAD, 64 runs (161 atoms): 2,515 to 6,656 s each on 4 vCPUs (AMD EPYC, Intel Xeon).", "r²SCAN relaxation in our DFT code, 128 runs (161 atoms): 128 to 1,848 s each on 16 vCPUs (AMD EPYC, Intel Xeon).", "HSE06 single point in our DFT code, 4 runs (161 atoms): 502 to 836 s each on 16 vCPUs (AMD EPYC, Intel Xeon)."]}